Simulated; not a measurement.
{"material": "amorphous Ge₁₆Sb₁₃Te₄₂Se₂₉", "family": "selector and phase-change alloys", "design": {"base": "Te", "second": "Se", "second_percent": 29, "third": "Ge", "third_percent": 16, "fourth": "Sb", "fourth_percent": 13}, "nominal_atomic_percent": {"Ge": 16.0, "Sb": 13.0, "Se": 29.0, "Te": 42.0}, "method": "One cell of this glass, which learned potentials quenched from the melt and DFT then relaxed. One cell's values scatter about the glass's. The melts were cooled under a load, which was chosen to bring six trial glasses near their measured densities. So fast a quench leaves more disorder than a real glass has, and the composition may really crystallise or unmix. VASP then calculated the cells in r²SCAN+rVV10 at one k-point, without spin. A cell counts as relaxed if no force is over 0.15 eV/Å. A learned potential proposes how the ions follow a strain or a field, and directions in which it slides are pinned. That can leave one cell's modulus a fifth too high. The moduli are Voigt's averages, an upper bound. Neighbours are counted within 0.4 Å of the sum of their covalent radii but not across four-membered rings, and their means are over the atoms. The mean bond length averages each kind of bond's median. The formation energy is from the elements' crystals and molecules, whose runs had their own cutoff and k-meshes, with no correction. The electrons' responses are plain r²SCAN's. The spectrum is of independent electrons on a finer mesh, with the empty bands raised by HSE06's shift. Tauc's line is fitted where α is 100,000 to 400,000 per cm. The index is at 1550 nm, from that spectrum alone. The index leaves out the defects' absorption, below the Tauc gap or under 0.25 eV in r²SCAN. A nearly gapless cell's index can be a fifth from the others'.", "check_against_measurements": {"summary": "Against measurements on chalcogenide films and glasses, this method's mean error, and its root-mean-square error in a change, were: density 3% low and 4% (32 cases, and 1 with no value); Young's modulus 14% low and 20% (32 cases); index 7% high and 11% (18 cases); dielectric constant κ 4% high and 24% (8 cases, and 2 with no value); Tauc gap 22% low and 29% (27 cases). Over amorphous materials of all sorts, they were 1% high and 2% for 50 bond lengths, and 1% high and 13% for 53 coordination numbers. Between like materials the Tauc gap did no better than predicting no change. There were too few cases to judge dielectric constant κ. No formation energy or thermal conductivity was compared.", "properties": {"density": {"bar": "met", "least_change_taken_as_resolved": "10%"}, "Young's modulus": {"bar": "missed, with an error in a change of 20%, against a bar of 13% and 44% for predicting no change", "least_change_taken_as_resolved": "22%"}, "refractive index": {"bar": "missed, with an error in a change of 11%, against a bar of 3.5% and 22% for predicting no change", "least_change_taken_as_resolved": "13%"}, "mean bond length": {"bar": "missed, with an error in a change of 2.7% among films, against a bar of 2% and 22% for predicting no change", "least_change_taken_as_resolved": "4%"}, "mean coordination number": {"bar": "missed, with an error in a change of 13% (15% among films), against a bar of 10% and 69% for predicting no change", "least_change_taken_as_resolved": "17%"}}, "failed": {"Tauc gap, between like materials": "an error in a change of 29%, against a bar of 9% and 24% for predicting no change"}}, "atoms_in_the_cell": {"Ge": 16, "Sb": 12, "Se": 28, "Te": 41}, "density_g_per_cm3": 5.156, "youngs_modulus_gpa": 18.614, "mean_coordination": 2.557, "mean_bond_length_angstrom": 2.634, "formation_energy_ev_per_atom": -0.053, "static_dielectric_constant": 23.462, "refractive_index": 3.615, "tauc_gap_ev": 0.975, "bulk_modulus_gpa": 15.051, "shear_modulus_gpa": 7.193, "electronic_dielectric_constant": 13.428, "hse06_gap_between_levels_at_gamma_ev": 1.196, "failures": [], "structure_from_the_learned_potential": {"cubic_cell_side_angstrom": 14.564, "positions_angstrom": {"Ge": [[7.469, 2.97, 7.5], [0.49, 12.323, 9.393], [10.188, 10.644, 12.636], [0.358, 7.21, 13.598], [2.449, 6.084, 10.534], [14.424, 8.61, 9.95], [5.549, 1.176, 6.065], [5.812, 6.871, 12.062], [11.605, 3.496, 11.99], [11.366, 7.145, 13.415], [14.529, 12.106, 2.737], [6.047, 13.08, 3.851], [3.698, 7.583, 0.354], [5.497, 12.556, 0.442], [10.269, 10.558, 8.962], [14.215, 8.741, 2.482]], "Sb": [[12.71, 8.603, 6.346], [5.273, 7.27, 3.64], [6.217, 3.089, 13.384], [2.544, 0.466, 2.788], [9.227, 2.183, 11.786], [3.543, 13.142, 11.945], [8.328, 5.974, 1.246], [10.212, 14.544, 8.807], [2.071, 7.192, 7.071], [13.955, 0.627, 11.205], [9.108, 13.508, 0.159], [1.578, 3.557, 5.229]], "Se": [[4.411, 12.003, 2.553], [7.658, 11.423, 0.718], [5.411, 2.006, 8.309], [2.411, 8.363, 9.92], [2.483, 13.167, 8.36], [14.076, 6.968, 7.939], [9.421, 8.443, 13.089], [10.663, 12.239, 7.4], [7.906, 11.329, 12.312], [3.628, 8.805, 2.344], [5.867, 8.092, 14.09], [4.824, 13.492, 5.875], [11.657, 10.994, 10.817], [1.94, 6.036, 4.667], [2.236, 8.623, 13.37], [0.665, 9.038, 4.64], [8.474, 2.455, 14.51], [0.565, 10.462, 1.165], [10.582, 14.493, 11.416], [13.634, 14.144, 8.832], [14.528, 10.367, 8.18], [4.432, 11.16, 13.367], [11.364, 5.814, 11.444], [13.125, 8.725, 13.311], [3.152, 5.317, 1.013], [0.462, 13.975, 1.44], [7.944, 1.329, 5.854], [4.101, 5.258, 12.029]], "Te": [[5.991, 7.986, 9.743], [11.199, 5.952, 1.126], [7.306, 9.815, 6.4], [6.7, 5.323, 6.556], [12.962, 2.938, 9.826], [11.644, 1.334, 0.923], [6.94, 0.605, 2.504], [1.208, 11.716, 4.998], [4.758, 9.161, 5.744], [12.353, 6.291, 4.631], [10.421, 8.119, 8.141], [11.614, 9.112, 2.676], [7.775, 8.286, 2.75], [4.468, 0.569, 14.43], [13.302, 2.898, 13.931], [4.417, 2.685, 4.336], [2.147, 1.432, 10.775], [0.697, 12.052, 11.935], [7.718, 11.028, 9.744], [9.676, 3.28, 8.818], [2.401, 2.345, 13.336], [0.236, 5.406, 11.713], [0.198, 6.367, 1.512], [11.449, 11.977, 14.418], [5.529, 4.352, 1.279], [2.758, 4.771, 8.301], [12.157, 2.556, 3.581], [7.615, 5.654, 9.402], [12.041, 11.764, 3.636], [8.867, 4.118, 3.36], [1.206, 2.937, 2.46], [1.238, 0.12, 5.391], [4.109, 11.652, 9.575], [9.549, 14.134, 2.901], [13.012, 0.345, 4.975], [13.148, 4.041, 6.07], [9.352, 5.771, 5.504], [6.364, 0.047, 11.629], [7.951, 5.374, 12.347], [7.362, 13.852, 9.092], [8.207, 11.744, 4.507]]}}, "structure_relaxed_by_dft": {"cubic_cell_side_angstrom": 14.8, "positions_angstrom": {"Ge": [[7.639, 3.096, 7.574], [0.639, 12.493, 9.492], [10.139, 10.727, 12.776], [0.388, 7.275, 13.834], [2.473, 6.199, 10.717], [14.551, 8.623, 10.034], [5.744, 1.139, 6.266], [5.908, 7.015, 12.18], [11.874, 3.529, 12.172], [11.59, 7.221, 13.426], [14.586, 12.18, 2.875], [6.216, 13.436, 4.096], [3.802, 7.672, 0.334], [5.161, 12.881, 0.681], [10.55, 10.767, 9.13], [14.536, 8.828, 2.491]], "Sb": [[13.024, 8.776, 6.339], [5.637, 7.578, 3.565], [6.381, 3.211, 13.359], [2.169, 0.35, 2.998], [9.454, 2.208, 11.976], [3.484, 13.262, 12.107], [8.548, 6.328, 1.244], [10.457, 0.048, 9.071], [2.196, 7.314, 7.147], [14.327, 0.653, 11.332], [8.935, 13.766, 14.667], [1.375, 3.675, 5.356]], "Se": [[4.469, 12.357, 2.911], [7.307, 11.865, 0.557], [5.58, 2.17, 8.414], [2.317, 8.462, 10.102], [2.771, 13.184, 8.626], [14.411, 7.111, 7.888], [9.59, 8.432, 12.974], [10.97, 12.559, 7.678], [7.869, 11.351, 12.214], [3.87, 9.006, 2.283], [5.896, 8.298, 14.166], [5.178, 13.639, 6.245], [11.728, 11.287, 11.124], [2.174, 6.038, 4.807], [2.271, 8.687, 13.605], [0.608, 9.179, 4.687], [8.595, 2.493, 14.58], [0.592, 10.646, 1.253], [10.809, 14.719, 11.675], [14.127, 14.396, 8.929], [14.778, 10.517, 8.376], [3.636, 11.658, 14.184], [11.66, 5.84, 11.499], [13.379, 8.802, 13.452], [3.39, 5.379, 1.006], [14.778, 14.233, 1.763], [8.148, 1.393, 6.001], [4.159, 5.441, 12.237]], "Te": [[6.04, 8.082, 9.833], [11.37, 6.017, 0.925], [7.695, 10.221, 6.324], [6.914, 5.475, 6.601], [13.167, 2.888, 9.972], [11.757, 1.478, 0.906], [6.835, 0.93, 2.844], [1.061, 11.935, 5.154], [5.173, 9.387, 5.75], [12.59, 6.435, 4.627], [10.86, 8.317, 8.416], [11.88, 9.032, 2.525], [8.12, 8.671, 2.761], [4.851, 0.722, 0.359], [13.569, 3.008, 14.152], [4.465, 2.34, 4.403], [2.201, 1.685, 11.18], [0.769, 12.293, 12.062], [7.895, 11.085, 9.663], [9.795, 3.432, 8.951], [2.313, 1.271, 13.911], [0.427, 5.335, 12.091], [0.343, 6.468, 1.524], [10.987, 11.819, 0.142], [5.703, 4.321, 1.108], [2.808, 4.914, 8.488], [12.288, 2.477, 3.534], [7.689, 5.707, 9.494], [12.135, 11.591, 3.697], [9.071, 4.408, 3.357], [1.306, 3.015, 2.583], [0.958, 0.061, 5.578], [4.245, 11.548, 9.902], [9.472, 14.542, 2.557], [12.964, 0.304, 5.057], [13.374, 4.193, 6.117], [9.556, 5.997, 5.535], [6.785, 14.754, 11.758], [8.032, 5.452, 12.477], [7.605, 14.092, 9.285], [8.525, 12.242, 4.364]]}}, "run_times": ["melt and quench on a learned NEP in LAMMPS, and an anneal on PET-MAD-S 1.6, 6 runs (97 to 103 atoms): 638 to 697 s each on 4 vCPUs (Intel Xeon).", "r²SCAN+rVV10 relaxation in VASP, 6 runs (97 to 103 atoms): 475 to 2,628 s each on 16 vCPUs (AMD EPYC, Intel Xeon).", "r²SCAN response to a field in VASP, with no result: 143 s on 16 vCPUs (AMD EPYC).", "r²SCAN+rVV10 elastic constants in VASP, 6 runs (97 to 103 atoms): 892 to 1,476 s each on 16 vCPUs (AMD EPYC, Intel Xeon).", "HSE06 levels in VASP, 4 runs (97 to 103 atoms): 194 to 997 s each on 16 vCPUs (AMD EPYC, Intel Xeon).", "r²SCAN optical spectrum in VASP, 4 runs (97 to 103 atoms): 585 to 870 s each on 16 vCPUs (AMD EPYC, Intel Xeon).", "r²SCAN response to a field in VASP, 3 runs (97 to 103 atoms): 2,063 to 2,217 s each on 16 vCPUs (AMD EPYC, Intel Xeon).", "r²SCAN+rVV10 force constants in VASP, 3 runs (97 to 103 atoms): 730 to 1,179 s each on 16 vCPUs (AMD EPYC)."]}